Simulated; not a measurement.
{"series": "ZnCl* → Zn* + Cl*, on the clean faces of conductors", "what_changes": "the face", "about": "These values are gathered from the members' own records, and the series may have further members that aren't given here. A pair of members is compared in the methods that have both. The methods disagree on it if two put it in opposite orders, each by more than any stated margin, and it's otherwise too close to tell if one is within that margin. Signs are counted likewise. A percentage is null where the mean size is within the margin. Agreement between methods doesn't show that they're right.", "quantities": [{"quantity": "the reaction's energy, in eV", "methods_and_checks": ["Plane-wave PAW DFT. rev-vdW-DF2 made the structures and vibrations, from starts that learned potentials proposed, and r²SCAN+rVV10, optB88-vdW and RPBE are single points on those structures. optB88-vdW is close kin to rev-vdW-DF2, so their agreement shows little, and RPBE has no dispersion, so it binds large fragments too weakly. A star marks what is adsorbed. Each fragment is alone in its cell on a clean face, where a film that grows is crowded and rough. Energies are electronic, with no zero-point energy unless they say so. Against 9 binding energies of H, O and small molecules on Ru, Rh and Ir, derived from measurements, the mean absolute error was 0.33 eV (29% of the mean size) in rev-vdW-DF2, 0.49 (43%) in r²SCAN+rVV10, 0.33 (29%) in optB88-vdW and 0.29 (25%) in RPBE. In rev-vdW-DF2, all of them were too strong. RPBE's error is mostly that of NH₃ and two alkanes, which it binds too weakly or not at all. In rev-vdW-DF2, 7 differences between them of over 0.2 eV (0.61 on average) were 25% off, and 100% had the right sign. So rev-vdW-DF2 missed our pass mark (0.2 eV and 25%, with differences under 50% off and 85% right in sign). Trends between faces are barely tested. No measured case had a halogen, a precursor or a large ligand, or was on Mo or a compound. In all 26 whole reactions that were checked against tabulated enthalpies (of metal halides, carbonyls and RuO₄), all four methods put the way from the gaseous precursor to the film too far uphill, by a mean 1.6 to 1.9 eV a molecule (47% to 57% of the mean size). Their spread doesn't show this error, and how it's shared among the steps is unknown."], "members": [{"member": "Co(0001)", "rev-vdW-DF2": -0.32, "r²SCAN+rVV10": -0.31, "optB88-vdW": -0.28, "RPBE": 0.17}, {"member": "Cu(111)", "rev-vdW-DF2": 0.15, "r²SCAN+rVV10": 0.11, "optB88-vdW": 0.17, "RPBE": 0.6}, {"member": "Ir(111)", "rev-vdW-DF2": 0.18, "r²SCAN+rVV10": 0.19, "optB88-vdW": 0.28, "RPBE": 0.7}, {"member": "Mo(110)", "rev-vdW-DF2": -0.64, "r²SCAN+rVV10": -0.64, "optB88-vdW": -0.59, "RPBE": -0.52}, {"member": "Ni(111)", "rev-vdW-DF2": -0.23, "r²SCAN+rVV10": -0.25, "optB88-vdW": -0.19, "RPBE": 0.25}, {"member": "Rh(111)", "rev-vdW-DF2": -0.24, "r²SCAN+rVV10": -0.23, "optB88-vdW": -0.17, "RPBE": 0.29}, {"member": "Ru(0001)", "rev-vdW-DF2": -0.64, "r²SCAN+rVV10": -0.61, "optB88-vdW": -0.55, "RPBE": -0.12}, {"member": "W(110)", "rev-vdW-DF2": -0.53, "r²SCAN+rVV10": -0.59, "optB88-vdW": -0.46, "RPBE": -0.43}], "agreement": {"margin": 0.05, "all methods but RPBE": {"on_each_member's_sign": {"agree": 8, "disagree": 0}, "on_each_pair's_order": {"agree": 23, "disagree": 0, "too_close_to_tell": 5}}, "all methods": {"on_each_member's_sign": {"agree": 5, "disagree": 3}, "on_each_pair's_order": {"agree": 23, "disagree": 1, "too_close_to_tell": 4}}, "r²SCAN+rVV10 against rev-vdW-DF2": {"on_each_member's_sign": {"agree": 8, "disagree": 0}, "on_each_pair's_order": {"agree": 23, "disagree": 0, "too_close_to_tell": 5}, "mean_difference": -0.0075, "mean_absolute_difference_as_percent_of_the_mean_size": 6.1, "mean_absolute_difference_in_changes_between_members_as_percent_of_their_mean_size": 9.2}, "optB88-vdW against rev-vdW-DF2": {"on_each_member's_sign": {"agree": 8, "disagree": 0}, "on_each_pair's_order": {"agree": 25, "disagree": 0, "too_close_to_tell": 3}, "mean_difference": 0.06, "mean_absolute_difference_as_percent_of_the_mean_size": 16.4, "mean_absolute_difference_in_changes_between_members_as_percent_of_their_mean_size": 8.6}, "RPBE against rev-vdW-DF2": {"on_each_member's_sign": {"agree": 5, "disagree": 3}, "on_each_pair's_order": {"agree": 24, "disagree": 1, "too_close_to_tell": 3}, "mean_difference": 0.401, "mean_absolute_difference_as_percent_of_the_mean_size": 109.6, "mean_absolute_difference_in_changes_between_members_as_percent_of_their_mean_size": 49.0}}}, {"quantity": "the barrier, as the rise from the reactants to the highest of them, the top and the products, in eV", "methods_and_checks": ["Plane-wave PAW DFT. rev-vdW-DF2 made the structures and vibrations, from starts that learned potentials proposed, and r²SCAN+rVV10, optB88-vdW and RPBE are single points on those structures. optB88-vdW is close kin to rev-vdW-DF2, so their agreement shows little, and RPBE has no dispersion, so it binds large fragments too weakly. A star marks what is adsorbed. Each fragment is alone in its cell on a clean face, where a film that grows is crowded and rough. Energies are electronic, with no zero-point energy unless they say so. Against 15 barriers of small molecules on Ru, Rh, Ir and NiAl, derived from measurements (three are those of functionals that match molecular beams, one of them RPBE), the mean absolute error was 0.41 eV (46% of the mean size) in rev-vdW-DF2, 0.50 (55%) in r²SCAN+rVV10, 0.35 (39%) in optB88-vdW and 0.16 (18%) in RPBE. On average rev-vdW-DF2 put the 7 from the gas 0.56 eV (77%) too low, the 5 splittings on the surface 0.29 eV (31%) too low and the 3 recombinations 0.28 eV (22%) too high. In rev-vdW-DF2, 29 differences between them of over 0.2 eV (0.87 on average) were 58% off, and 86% had the right sign. So rev-vdW-DF2 missed our pass mark (0.2 eV and 25%, with differences under 50% off and 85% right in sign). RPBE met it. Trends between faces are barely tested. No measured case had a halogen, a precursor or a large ligand, or was on Mo or a silicide. In all 26 whole reactions that were checked against tabulated enthalpies (of metal halides, carbonyls and RuO₄), all four methods put the way from the gaseous precursor to the film too far uphill, by a mean 1.6 to 1.9 eV a molecule (47% to 57% of the mean size). Their spread doesn't show this error, and how it's shared among the steps is unknown."], "members": [{"member": "Co(0001)", "note": "In DFT a rough band between a minimum of the reactants and one of the products showed no saddle above both, so the top is the highest minimum on it.", "rev-vdW-DF2": 0.13, "r²SCAN+rVV10": 0.22, "optB88-vdW": 0.13, "RPBE": 0.5}, {"member": "Cu(111)", "rev-vdW-DF2": 0.24, "r²SCAN+rVV10": 0.24, "optB88-vdW": 0.24, "RPBE": 0.61}, {"member": "Ir(111)", "rev-vdW-DF2": 0.47, "r²SCAN+rVV10": 0.56, "optB88-vdW": 0.5, "RPBE": 0.88}, {"member": "Mo(110)", "rev-vdW-DF2": 0.07, "r²SCAN+rVV10": 0.13, "optB88-vdW": 0.06, "RPBE": 0.05}, {"member": "Ni(111)", "rev-vdW-DF2": 0.18, "r²SCAN+rVV10": 0.14, "optB88-vdW": 0.18, "RPBE": 0.56}, {"member": "Rh(111)", "rev-vdW-DF2": 0.18, "r²SCAN+rVV10": 0.19, "optB88-vdW": 0.2, "RPBE": 0.59}, {"member": "Ru(0001)", "rev-vdW-DF2": 0.0, "r²SCAN+rVV10": 0.01, "optB88-vdW": 0.0, "RPBE": 0.35}, {"member": "W(110)", "note": "The saddle's mode hardly changes the reacting Zn–Cl distance, so it's mainly another motion, such as a turn, a slide or an approach to the slab.", "rev-vdW-DF2": 0.02, "r²SCAN+rVV10": 0.02, "optB88-vdW": 0.02, "RPBE": 0.04}], "agreement": {"margin": 0.05, "all methods but RPBE": {"on_each_member's_sign": {"agree": 6, "disagree": 0, "too_close_to_tell": 2}, "on_each_pair's_order": {"agree": 20, "disagree": 0, "too_close_to_tell": 8}}, "all methods": {"on_each_member's_sign": {"agree": 5, "disagree": 0, "too_close_to_tell": 3}, "on_each_pair's_order": {"agree": 18, "disagree": 2, "too_close_to_tell": 8}}, "r²SCAN+rVV10 against rev-vdW-DF2": {"on_each_member's_sign": {"agree": 6, "disagree": 0, "too_close_to_tell": 2}, "on_each_pair's_order": {"agree": 20, "disagree": 0, "too_close_to_tell": 8}, "mean_difference": 0.0275, "mean_absolute_difference_as_percent_of_the_mean_size": 23.3, "mean_absolute_difference_in_changes_between_members_as_percent_of_their_mean_size": 32.3}, "optB88-vdW against rev-vdW-DF2": {"on_each_member's_sign": {"agree": 6, "disagree": 0, "too_close_to_tell": 2}, "on_each_pair's_order": {"agree": 22, "disagree": 0, "too_close_to_tell": 6}, "mean_difference": 0.005, "mean_absolute_difference_as_percent_of_the_mean_size": 4.7, "mean_absolute_difference_in_changes_between_members_as_percent_of_their_mean_size": 8.0}, "RPBE against rev-vdW-DF2": {"on_each_member's_sign": {"agree": 5, "disagree": 0, "too_close_to_tell": 3}, "on_each_pair's_order": {"agree": 20, "disagree": 1, "too_close_to_tell": 7}, "mean_difference": 0.286, "mean_absolute_difference_as_percent_of_the_mean_size": 180.6, "mean_absolute_difference_in_changes_between_members_as_percent_of_their_mean_size": 105.9}}}]}